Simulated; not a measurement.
{"formula": "K3PrSb2O6", "space_group": "P-3m1", "property": "relaxed structure and formation energy", "method": {"name": "r²SCAN", "program": "our DFT code", "known_error": "On compounds of trivalent lanthanides with 4f in the core in our tests, it missed measured volumes by 1.5% and five formation enthalpies by 0.1 eV per atom on average. Its competing phases and elements may have used any of our builds. Put on one zero, their energies agreed within 0.13 meV per atom in nine of ten, but about one magnetic run in fifty ended in another state."}, "notes": ["A learned potential took the relaxation's first steps, and DFT finished it. No distortion of lower symmetry was looked for, except any that an order of spins or orbitals brings, so the crystal may be unstable against one.", "The values with spin–orbit coupling rest on a further run, with no atom moved. All the others leave it out.", "The hull is built from a list of measured and predicted phases of these elements, in the same method. Most of those were relaxed by a learned potential and then loosely by DFT, which in a few left the potential's cell as it was.", "A label such as K1 counts that element's sites, in the structure's order.", "The formation energy is relative to bcc K, double hcp Pr, rhombohedral Sb and O₂ molecules.", "Our list of phases has no other structure of this formula, so none was compared.", "Pr is calculated as trivalent, with its 4f electrons held in the core, so their moment and levels are left out. Its PAW file is pslibrary's, regenerated with an added f projector that was set by agreement with VASP.", "Holding 4f in the core leaves false steps in formation energy from one lanthanide to the next. In our tests against measurement, and relative to La₂O₃, the sesquioxides in plain r²SCAN are bound too weakly by 0.4 eV for each Pr, 0.25 for Nd and 0.1 for Sm, and too strongly by up to 0.1 for Tb to Er and 0.2 for Tm. Gd's and Lu's, with 4f in the valence, are 0.15 and 0.2 too weak on that scale. The steps are smaller in alloys. The energy above the hull mostly cancels these steps. A frozen 4f shell overstates the lanthanides' contraction. In our r²SCAN tests against measured cells, insulators' volumes were typically 2% too large with Pr or Nd and 1 to 2% too small with Dy to Tm, against 0.5% too large with Y, La or Lu. Pr's filled 4f level can really lie above the anions' bands, and narrow the gap greatly. Pr₂O₃'s measured optical gap is 3.9 eV (quoted by Boust et al., arXiv:2110.00400), while in our test HSE06 gave 5.3 with Pr's 4f shell frozen.", "The gap in r²SCAN is usually too narrow, unless a real 4f level lies inside it.", "Its values with spin–orbit coupling are our DFT code's without it, plus the changes that VASP finds in r²SCAN, since our DFT code can't add it with our PAW files that hold 4f electrons in the core."], "structure": {"cell": {"a": 6.194, "c": 7.164}, "sites": [["K", "1a", 0, 0, 0], ["K", "2d", "1/3", "2/3", 0.3586], ["Pr", "1b", 0, 0, 0.5], ["Sb", "2d", "1/3", "2/3", 0.8325], ["O", "6i", 0.1768, 0.8232, 0.699]], "relaxed_in": "r²SCAN", "before_relaxation": {"source": "a calculated one from the Alexandria database", "space_group": "P-3m1", "cell": {"a": 6.269, "c": 7.273}, "sites": [["K", "1a", 0, 0, 0], ["K", "2d", "1/3", "2/3", 0.3557], ["Pr", "1b", 0, 0, 0.5], ["Sb", "2d", "1/3", "2/3", 0.8275], ["O", "6i", 0.1756, 0.8244, 0.6966]]}}, "values": {"formation_energy_eV_per_atom": -2.113, "energy_above_hull_meV_per_atom": 0, "band_gap_eV": 3.31, "gap_is_direct": false, "least_direct_gap_eV": 3.7, "density_g_per_cm3": 4.17, "volume_Å3_per_atom": 19.83, "magnetic_order_without_4f_moments": "none", "formation_energy_with_spin_orbit_eV_per_atom": -2.107, "band_gap_with_spin_orbit_eV": 3.31, "least_direct_gap_with_spin_orbit_eV": 3.62, "dimensions_of_bonding": 3, "is_polar": false, "nearest_neighbours_Å": {"Sb–O": 1.93, "Pr–O": 2.37, "K–O": 2.87}, "neighbours": {"K1": "6 O at 2.87 Å", "K2": "9 O (3 at 2.96 and 6 at 3.13 Å)", "Pr": "6 O at 2.37 Å [PrO₆ octahedron]", "Sb": "3 O at 1.93 Å [SbO₃ trigonal pyramid]", "O": "1 Sb at 1.93 Å, 1 Pr at 2.37 Å and 4 K (1 at 2.87, 1 at 2.96 and 2 at 3.13 Å)"}, "shortest_distances_of_other_pairs_Å": {"K–Sb": 3.4, "K–Pr": 3.58}, "lowest_mixture_of_other_formulas": [{"formula": "K4Sb2O5", "space_group": "Pnma", "share_of_atoms": 0.672, "formation_energy_eV_per_atom": -1.679, "structure_is_from": "the Materials Project"}, {"formula": "Pr3SbO7", "space_group": "Cmcm", "share_of_atoms": 0.306, "formation_energy_eV_per_atom": -3.061, "structure_is_from": "the Materials Project"}, {"formula": "KSb2", "space_group": "C2/m", "share_of_atoms": 0.017, "formation_energy_eV_per_atom": -0.403, "structure_is_from": "the Materials Project"}, {"formula": "Sb", "share_of_atoms": 0.006}], "energy_above_that_mixture_meV_per_atom": -43}, "notes_on_the_results": {"notes": ["Through its 6 O, Pr shares corners with 6 Sb. Through its 3 O, Sb shares corners with 3 Pr. That count leaves out K.", "The relaxed crystal is itself among the listed phases, one from Alexandria.", "No moments survive from a start with parallel spins.", "The band gap is indirect, from Γ to K. The least direct gap lies at Γ.", "In VASP's r²SCAN, the gap with spin–orbit coupling is 3.32 eV, against 3.32 eV without it."]}, "run_times": {"relaxation_and_ground_state": ["The learned potential PET-OMat, first guess at the structure, which DFT may not use (12 atoms): 8 s on 4 vCPUs (AMD EPYC).", "Our DFT code, r²SCAN single point, 2 runs (12 atoms): 12 s (180 k-points) and 17 s (4×4×4 k-mesh, spin-polarised) on 4 vCPUs (Intel Xeon).", "Our DFT code, r²SCAN relaxation (12 atoms, 4×4×4 k-mesh, 5 steps): 16 s on 4 vCPUs (Intel Xeon).", "Our DFT code, r²SCAN single point with band energies, 2 runs (12 atoms, 4×4×4 k-mesh): 8 s (bands at 7 k-points) and 13 s (bands at 39 k-points) on 4 vCPUs (Intel Xeon)."]}}